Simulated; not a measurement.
{"formula": "NiSO4", "space_group": "Cmcm", "property": "surface energy and band edges", "of": {"face": "(1 1 0)", "termination": "half a plane of Ni, with O at 0.99 Å beneath it as cut"}, "method": {"name": "r²SCAN+U (U = 2.4 eV on Ni) on a slab", "program": "dft", "known_error": "Magnets with a gap are untested, and on ten faces of other crystals ionisation energies were on average 0.8 eV too low in r²SCAN and 0.4 eV off in HSE06, and up to 1.7 and 1.1 too low. No slab in those tests had a U."}, "notes": ["The slab was started in the crystal's magnetic order, and no other was tried at the face.", "The band edges are the crystal's own, and leave out the face's states in the gap.", "The moments are sizes, for each element's outermost atoms, however deep those lie. Each is within a sphere whose radius is about 0.4 of its atom's shortest bond, so a change in that bond at the face changes the value by that alone.", "The cut leaves half of one plane on each side, and a face that ends in a whole plane can have very different values.", "The cut breaks 20.2 Ni–O (2.01 to 2.11 Å) bonds per nm², for the two new faces together.", "With a U, the d or f electrons at a face may have several states, and no other was sought.", "The slab is bare and stoichiometric. A learned potential (PET-OMat) chose its cut and starting positions, from which r²SCAN+U relaxed it, with its middle held. A reconstruction may have been missed.", "The remaining notes are on the crystal's structure and ground state.", "In our tests on oxides of divalent Mn or Ni, the gap in r²SCAN with a U was mostly too narrow, by up to 1.8 eV.", "r²SCAN+U can choose the wrong magnetic order, or give one to a crystal that really has none."], "caution": "Some of these results are doubtful; see the notes after them.", "structure": {"cell": {"a": 5.17, "b": 7.864, "c": 6.323}, "sites": [["Ni", "4a", 0, 0, 0], ["S", "4c", 0, 0.3516, 0.25], ["O", "8f", 0, 0.2516, 0.0564], ["O", "8g", 0.2352, 0.4649, 0.25]], "relaxed_in": "r²SCAN+U (U = 2.4 eV on Ni)", "starting_structure": "a measured one from the Crystallography Open Database", "slab": {"atoms": 120, "thickness_A": 21.6, "surface_cell": {"a": 6.32, "b": 9.41, "gamma": 90.0}}}, "values": {"surface_energy_J_per_m2": 0.96, "ionisation_energy_eV": 7.55, "electron_affinity_eV": 3.81, "gap_at_face_eV": 3.04, "filled_surface_states_above_valence_top_eV": 0.5, "empty_surface_states_below_conduction_bottom_eV": 0.2, "tensile_surface_stress_averaged_over_directions_N_per_m": -2.4, "outer_atoms_move_out_from_slab_middle_A": {"Ni": -1.08}, "moment_within_spheres_of_topmost_atoms_μB": {"Ni": 1.65}, "their_moment_within_spheres_in_the_crystal_μB": {"Ni": 1.73}}, "ground_state": {"method": "r²SCAN+U", "program": "dft", "energy_above_hull_meV_per_atom": 0, "magnetic_order": "antiferromagnetic"}, "notes_on_the_results": {"notes": ["Relaxing moves Ni atoms by up to 1.1 Å, so the values are of a face that has rearranged, and may no longer end as it was cut.", "A calculation of the band edges in HSE06 failed.", "Another cut of this face gives 0.92 J/m²."]}, "run_times": {"this_property": ["The learned potential PET-OMat, first guess at the structure, which DFT may not use (24 atoms): 9 s on 4 vCPUs (AMD EPYC).", "The learned potential PET-OMat, screening and relaxations of candidate slabs, 4 runs: from 1.9 min (at most 96 atoms, 1 face) to 8.2 min (at most 96 atoms, 8 faces) on 16 vCPUs, summing to 21 min.", "r²SCAN+U relaxation in a fixed cell (120 atoms, 4 k-points, spin-polarised, cell with vacuum, 6 steps): 8 s on one H100 GPU.", "r²SCAN+U relaxation in a fixed cell, 9 runs (spin-polarised, cell with vacuum): from 70 s (72 atoms, 6 k-points, 7 steps) to 7.6 min (144 atoms, 6 k-points, 8 steps) on 16 vCPUs (AMD EPYC), summing to 30 min.", "r²SCAN+U single point, 2 runs (120 atoms, 6 k-points, spin-polarised, cell with vacuum): 5 s each on one H100 GPU.", "r²SCAN+U single point, 2 runs (24 atoms, spin-polarised): 21 s (72 k-points) and 32 s (60 k-points) on 4 vCPUs.", "r²SCAN+U single point, 14 runs (spin-polarised): from 14 s (48 atoms, 24 k-points) to 4.8 min (120 atoms, 12 k-points, cell with vacuum) on 16 vCPUs, summing to 26 min.", "r²SCAN+U single point with band energies, 5 runs (bands at 14 k-points, spin-polarised, cell with vacuum): from 3.0 min (120 atoms, 12 k-points) to 6.5 min (144 atoms, 6 k-points) on 16 vCPUs (AMD EPYC), summing to 27 min.", "r²SCAN+U single point with band energies, 2 runs (24 atoms, bands at 1 k-point, spin-polarised): 16 s (36 k-points) and 22 s (24 k-points) on 4 vCPUs (AMD EPYC).", "HSE06 single point with band energies (24 atoms, 24 k-points, bands at 2 k-points, spin-polarised): 30 s on 16 vCPUs (AMD EPYC).", "HSE06 single point, out of memory (120 atoms, 4 k-points, spin-polarised, cell with vacuum): 49 s on 16 vCPUs (AMD EPYC).", "HSE06 single point, 2 runs (4 k-points, spin-polarised, cell with vacuum): 2.1 h (96 atoms) and 4.8 h (120 atoms) on 32 vCPUs.", "HSE06 single point, unfinished, 2 runs (72 atoms, 4 k-points, spin-polarised, cell with vacuum): 5.0 h each on 16 vCPUs (AMD EPYC).", "Together these used 409 vCPU-hours and 18 s of an H100.", "These runs were for 5 cuts of its faces together."]}}